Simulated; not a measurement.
{"title": "Selective deposition: binding and first reactions of HfCl₄ [hafnium tetrachloride] on 4H-SiC(0001), with one OH on each top Si atom", "notation": "A star marks what is bound to the surface.", "series": [{"series": "Selective deposition: HfCl₄ [hafnium tetrachloride] on each surface", "what_changes": "the surface"}, {"series": "Selective deposition: each precursor on 4H-SiC(0001), with one OH on each top Si atom", "what_changes": "the precursor"}], "method": {"slab": "The slab was cut from the bulk crystal, with 4 bilayers and an H-capped back. The lowest bilayer and its H are held. The best arrangements from annealing with the learned potential PET-MAD-S were at most 0.01 eV lower in DFT. For this record DFT relaxed all but the 36 held atoms of the slab's 132 (Si₄₈C₄₈H₂₄O₁₂), in a periodic cell of 10.65 by 10.65 Å at 120° (0.98 nm²) that is 30 Å high.", "dft": "Plane-wave PAW DFT, with a cutoff of 540 eV (around which the plane waves fade out), the Γ point alone, Gaussian smearing of 0.01 eV and a dipole correction. Each gas is one molecule in a box, at the same cutoff. Structures were converged on r²SCAN+rVV10's own forces, to 0.03 eV/Å unless a doubt says otherwise, by our optimiser, in which a learned potential only chooses the next point. Each energy is then a single point with a search for lower electronic states, magnetic ones included. The values in HSE06-D3(BJ), optB88-vdW, rev-vdW-DF2 and ωB97M-V are such single points on r²SCAN+rVV10's structures, and not those methods' own minima or saddles.", "search_for_poses": "Poses of the whole molecule were proposed by the learned potential PET-MAD-S 1.6.0 and another learned potential, from 208 starts and by brief heating. DFT relaxed 7 of the lowest. The bound state is the lowest that stayed whole, of those and of the reactions' own starts, and a lower one may exist.", "search_for_reactions": "The sorts of reaction were chosen by rule, from the molecule's groups and the face's sites. Each was searched with the potential PET-MAD (PET-MAD-S 1.6, learned from r²SCAN without spin), with D3(BJ) added, from many docked starts at a few sites of each kind and from the lowest poses, by climbing from half-made bonds and by driving them. A second search with a learned potential proposed further paths. DFT followed the likeliest paths of the likeliest sorts, going by their tops and by how firmly their products are held. A product is its own path's, and a lower one may lie at another site. A saddle has a negative curvature in DFT, and was followed down on both sides. No barrier was searched for between the gas, the bound state and a path's own start, unless its outcome or doubts say so. A lower path, or another reaction altogether, may exist.", "warnings": "The optimiser's points go through the program's interface for dynamics, which can warn of a trajectory's energy whenever the search jumps to an unrelated structure. A real change of electronic state at a given structure shows against its single point, and is then listed as a doubt.", "states": "All of these are r²SCAN+rVV10's, unless a key names another method. An atom's number is its place in the cell, and a bonded neighbour is any atom within about 1.3 times the sum of the covalent radii, which at a saddle can be a mere contact. Energies count from the surface before the step, with any arriving gas far away. An imaginary wavenumber is from DFT's curvature along a direction that the optimiser's model gave, so its size is a lower limit. A slab's gap and edges are those of the whole thin slab at its k-points, surface states and underside included, so they aren't the material's own. Where a molecule has no bound empty level, its LUMO is a state of its box. The dipole is the whole cell's, and is positive where its positive end is on top. Positions are those of the molecule and the atoms that hold it, with the vacuum along +z."}, "known_errors": ["This method's transition states missed our check against measurements: r²SCAN+rVV10 put 18 of 19, mostly of small molecules on silicon and metals, lower against the gas than experiments do, and was off by 0.38 eV on average (76% of their mean size, or 3.7 decades in a rate at 250 °C), and rev-vdW-DF2 by 0.30 eV (59%). A second check judged r²SCAN+rVV10's mean errors by pass marks that we fixed beforehand. Its measurements are mostly of small molecules, and its desorptions mostly of weakly bound ones, near 200 K. The 55 free-energy barriers to desorption from metals were 22% off, mostly too high, which passes, but is no better than guessing one value for all (rev-vdW-DF2 was 30% off, mostly too low, and misses). Without Au and Ag r²SCAN+rVV10's error is 32%, which would miss. The 31 on bare oxides and graphite were 18% off, which passes (rev-vdW-DF2 was 29% off, and misses). The 20 prefactors of desorption were 1.5 decades off, mostly too high, which only just passes, but is no better than guessing one value for all. The 16 free-energy barriers to a first reaction on metals were 26% off, mostly too low, which misses (rev-vdW-DF2 was 26% off, mostly too low, and misses). The 14 free-energy barriers to a layer's decomposition on metals were 51% off, mostly too high, which misses, and is no better than guessing one value for all (rev-vdW-DF2 was 50% off, and misses). The worst was four times too high, in a perfect layer that left its fragments no free site, and 3 more layers gave no value. The 10 chances that a precursor reacts at a collision were 4.2 decades off, too high in 8, which misses, and is no better than guessing one value for all (rev-vdW-DF2 was 4.0 decades off, too high in 8, and misses). About half of those references are our estimates from the dose that saturates a face, whereas the calculation is for its best site. The 12 chances that H₂ or CH₄ reacts at a collision with a metal were 1.6 decades off, too high in 12, which passes (rev-vdW-DF2 was 1.0 decades off, too high in 10, and passes). The 43 full layers' densities were 27% off, which misses. On metals the outcome was right for 42 of 43 molecules that react on heating, and 18 of 27 that leave whole, which misses. Another 5 of its slowest cases hadn't ended. No rate was checked for a precursor of Mo, Ru or Hf, on a native oxide, or for any precursor on a layer.", "In r²SCAN+rVV10, 39 bound states moved by 0.02 eV on average (1% of the binding), and by 0.2 eV at most. The tops of 34 fastest reactions moved by 0.11 eV (11% of the barrier): four were lower by 0.1 to 0.5 eV, and three were higher, the worst by 0.8 and 1.2 eV. Once a slower reaction's top fell by 0.5 eV, which made it the fastest. Both searches share their potentials and their rules for sites, so they can miss the same path.", "Outside the rates, energies are electronic ones, extrapolated to no smearing, with no zero-point, thermal or entropy terms and no spin–orbit coupling. They hold for this slab and coverage, and the slab's size wasn't varied for this case.", "The face is one ideal slab, without steps, defects or impurities other than any that its description names, and it carries one such molecule in each cell.", "These are calculated steps on ideal slabs, and no forecast of whether or where a film grows, even where the methods agree. A rule that we built on such steps called 22 of 50 published cases of selective deposition rightly (44%), where always saying “no selectivity” gets 25."], "doubts": ["The full, ordered layer is an idealised ending. It ends on a hexagonally stacked bilayer, which is one of this polytype's two sorts of terrace."], "binding": {"value": {"quantity": "adsorption energy, which is negative where it binds. With its sign turned it's the barrier to desorption, if none lies in the way of adsorption", "eV": {"r²SCAN+rVV10": -1.12, "HSE06-D3(BJ)": -1.27, "optB88-vdW": -1.06, "rev-vdW-DF2": -0.83, "ωB97M-V": -1.27}, "agreement": "The slab's 5 methods with dispersion agree on the sign, and span 0.44 eV, or 39% of r²SCAN+rVV10's value."}, "relaxed_poses_above_the_lowest_in_r²SCAN+rVV10_eV": "0.00, 0.17, 0.18, 0.69, 0.69, 0.70, 0.83. These are the relaxations' own energies, before any search for a lower magnetic state.", "held_by": "3 bonds between its Hf and the face's O and 6 hydrogen bonds between its Cl and the face's H", "shortest_distances_Å": {"its Hf to the face's O": 2.23, "its Cl to the face's H": 2.14}, "its_most_stretched_bond": "Hf–Cl, by 7%", "states": {"the surface alone": {"bonded_neighbours_Å": {"O109": "H110 0.97, Si85 1.65", "O127": "H128 0.97, Si94 1.65"}, "bader_charges_e": {"O109": -1.46, "O127": -1.46}, "gap_eV": {"r²SCAN+rVV10": 2.78, "HSE06-D3(BJ)": 3.37}, "band_edges_from_the_vacuum_eV": {"r²SCAN+rVV10": {"highest_filled": -5.78, "lowest_empty": -3.0}, "HSE06-D3(BJ)": {"highest_filled": -6.28, "lowest_empty": -2.91}}, "dipole_e_Å": -0.86}, "the free molecule": {"bonded_neighbours_Å": {"Hf133": "Cl137 2.30, Cl134 2.30, Cl136 2.30, Cl135 2.30"}, "bader_charges_e": {"Hf133": 2.39}, "homo_lumo_gap_eV": {"r²SCAN+rVV10": 5.88, "HSE06-D3(BJ)": 6.82}}, "the bound molecule": {"bonded_neighbours_Å": {"O109": "H110 0.98, Si85 1.68, Hf133 2.37", "O127": "H128 0.98, Si94 1.70, Hf133 2.23", "Hf133": "O127 2.23, O109 2.37, O131 2.37, Cl134 2.41, Cl135 2.41, Cl136 2.47, Cl137 2.47"}, "bader_charges_e": {"O109": -1.48, "O127": -1.48, "Hf133": 2.57, "sum over the atoms from the gas": -0.02}, "gap_eV": {"r²SCAN+rVV10": 2.77, "HSE06-D3(BJ)": 3.37}, "dipole_e_Å": -1.87}}, "vibrations": {"method": "r²SCAN+rVV10, harmonic, with imaginary wavenumbers written as negative", "moving_atoms": "H6Cl4HfO3", "zero_point_energy_less_the_reactants_eV": -0.02, "wavenumbers_per_cm": [3540, 3533, 3444, 3370, 3319, 3306, 1097, 1059, 1057, 906, 899, 896, 688, 664, 659, 598, 576, 568, 508, 497, 449, 407, 364, 327, 327, 309, 281, 270, 235, 228, 201, 184, 177, 157, 157, 111, 111, 107, 83, 57, 54, 29]}, "positions_Å": "Si85 -2.66 4.60 15.23; Si94 -5.32 3.07 15.22; O109 -2.75 4.44 16.90; H110 -2.46 5.22 17.42; O127 -5.21 3.07 16.91; H128 -6.08 3.06 17.38; O131 -2.74 1.71 16.90; Hf133 -3.73 3.07 18.58; Cl134 -1.48 3.08 19.46; Cl135 -5.86 3.07 19.71; Cl136 -3.78 0.73 19.34; Cl137 -3.79 5.42 19.34"}, "reactions": [{"sort": "exchange of its Cl with the face's O–H", "equation": "O–H* + HfCl₄ → O–HfCl₃* + HCl", "reacting_bonds": {"where_the_path's_search_began": "at an OH bonded to one Si, with that group's own hydrogen", "bonds_to_form": ["H110–Cl135", "Hf133–O109"], "bonds_to_break": ["O109–H110"], "bonds_free_to_break_or_stay": ["Hf133–Cl135"]}, "outcome": "One saddle was found on the path.", "doubts": ["Some of these results are doubtful; see the notes after them."], "values": [{"quantity": "barrier, from the bound molecule to the highest later saddle", "eV": {"r²SCAN+rVV10": 0.29, "HSE06-D3(BJ)": 0.34, "optB88-vdW": 0.26, "rev-vdW-DF2": 0.25, "ωB97M-V": 0.42}, "agreement": "The slab's 5 methods with dispersion span 0.17 eV, or 59% of r²SCAN+rVV10's value."}, {"quantity": "energy of the highest later saddle, from the reactants apart", "eV": {"r²SCAN+rVV10": -0.83, "HSE06-D3(BJ)": -0.93, "optB88-vdW": -0.8, "rev-vdW-DF2": -0.58, "ωB97M-V": -0.85}, "agreement": "The slab's 5 methods with dispersion agree on the sign, and span 0.35 eV, or 42% of r²SCAN+rVV10's value."}, {"quantity": "energy of an earlier saddle, which the molecule crosses as it binds, from the reactants apart", "eV": {"r²SCAN+rVV10": -0.21, "HSE06-D3(BJ)": -0.32, "optB88-vdW": -0.25, "rev-vdW-DF2": -0.03, "ωB97M-V": -0.28}, "agreement": "The slab's 5 methods with dispersion agree on the sign, and span 0.29 eV, or 138% of r²SCAN+rVV10's value."}, {"quantity": "reaction energy with all the products on the surface, from the reactants apart", "eV": {"r²SCAN+rVV10": -1.43, "HSE06-D3(BJ)": -1.57, "optB88-vdW": -1.44, "rev-vdW-DF2": -1.19, "ωB97M-V": -1.57}, "agreement": "The slab's 5 methods with dispersion agree on the sign, and span 0.38 eV, or 27% of r²SCAN+rVV10's value."}, {"quantity": "reaction energy with the by-product in the gas, from the reactants apart", "eV": {"r²SCAN+rVV10": -1.04, "HSE06-D3(BJ)": -1.18, "optB88-vdW": -1.02, "rev-vdW-DF2": -0.84, "ωB97M-V": -1.2}, "agreement": "The slab's 5 methods with dispersion agree on the sign, and span 0.36 eV, or 35% of r²SCAN+rVV10's value."}, {"quantity": "desorption energy of the by-product, which includes the surface's relaxation afterwards, with no barrier searched for", "eV": {"r²SCAN+rVV10": 0.39, "HSE06-D3(BJ)": 0.39, "optB88-vdW": 0.42, "rev-vdW-DF2": 0.35, "ωB97M-V": 0.37}, "agreement": "The slab's 5 methods with dispersion agree on the sign, and span 0.07 eV, or 18% of r²SCAN+rVV10's value."}], "states": [{"state": "the path's start", "is": "a minimum", "energy_eV": -1.01, "lengths_Å": {"H110–Cl135": 2.24, "Hf133–O109": 2.26, "O109–H110": 0.99, "Hf133–Cl135": 2.43}, "bonded_neighbours_Å": {"O109": "H110 0.99, Si85 1.69, Hf133 2.26", "H110": "O109 0.99", "Hf133": "O109 2.26, O127 2.30, O131 2.45, Cl135 2.43, Cl137 2.43, Cl136 2.44, Cl134 2.46", "Cl135": "Hf133 2.43"}, "bader_charges_e": {"O109": -1.48, "H110": 0.66, "Hf133": 2.57, "Cl135": -0.64, "sum over the atoms from the gas": -0.03}, "gap_eV": {"r²SCAN+rVV10": 2.63, "HSE06-D3(BJ)": 3.3}, "dipole_e_Å": -1.94, "other_bonds_since_the_reactants": "O127–Hf133 and O131–Hf133 formed"}, {"state": "the saddle", "is": "a saddle", "energy_eV": -0.83, "lengths_Å": {"H110–Cl135": 1.67, "Hf133–O109": 2.15, "O109–H110": 1.11, "Hf133–Cl135": 3.17}, "angles_deg": {"O109–H110–Cl135": 157, "Hf133–Cl135–H110": 50, "H110–O109–Hf133": 93, "Cl135–Hf133–O109": 58}, "imaginary_wavenumber_per_cm": 54, "bonded_neighbours_Å": {"O109": "H110 1.11, Si85 1.68, Hf133 2.15", "H110": "O109 1.11, Cl135 1.67", "Hf133": "O109 2.15, O127 2.30, O131 2.34, Cl137 2.32, Cl134 2.37, Cl136 2.41", "Cl135": "H110 1.67"}, "bader_charges_e": {"O109": -1.49, "H110": 0.58, "Hf133": 2.58, "Cl135": -0.66}, "gap_eV": {"r²SCAN+rVV10": 2.78, "HSE06-D3(BJ)": 3.37}, "dipole_e_Å": -1.74, "other_bonds_since_the_reactants": "O127–Hf133 and O131–Hf133 formed"}, {"state": "the path's end", "is": "a minimum", "energy_eV": -1.43, "lengths_Å": {"H110–Cl135": 1.3, "Hf133–O109": 1.97, "O109–H110": 3.35, "Hf133–Cl135": 4.47}, "bonded_neighbours_Å": {"O109": "Si85 1.63, Hf133 1.97", "H110": "Cl135 1.30", "Hf133": "O109 1.97, O127 2.28, O131 2.32, Cl137 2.36, Cl134 2.37, Cl136 2.44", "Cl135": "H110 1.30"}, "bader_charges_e": {"O109": -1.49, "H110": 0.34, "Hf133": 2.6, "Cl135": -0.34}, "gap_eV": {"r²SCAN+rVV10": 2.78, "HSE06-D3(BJ)": 3.37}, "dipole_e_Å": -1.56, "other_bonds_since_the_reactants": "O127–Hf133 and O131–Hf133 formed"}, {"state": "the surface after the step", "is": "a minimum", "lengths_Å": {"Hf133–O109": 1.97}, "bonded_neighbours_Å": {"O109": "Si85 1.62, Hf133 1.97", "Hf133": "O109 1.97, O127 2.28, O131 2.35, Cl137 2.33, Cl134 2.38, Cl136 2.45"}, "bader_charges_e": {"O109": -1.5, "Hf133": 2.6}, "gap_eV": {"r²SCAN+rVV10": 2.78, "HSE06-D3(BJ)": 3.37}, "band_edges_from_the_vacuum_eV": {"r²SCAN+rVV10": {"highest_filled": -7.1, "lowest_empty": -4.32}, "HSE06-D3(BJ)": {"highest_filled": -7.61, "lowest_empty": -4.24}}, "dipole_e_Å": -1.57, "other_bonds_since_the_reactants": "O127–Hf133 and O131–Hf133 formed"}, {"state": "the leaving gas", "is": "a molecule of HCl", "lengths_Å": {"H110–Cl135": 1.28}, "bonded_neighbours_Å": {"H110": "Cl135 1.28", "Cl135": "H110 1.28"}, "bader_charges_e": {"H110": 0.29, "Cl135": -0.29}, "homo_lumo_gap_eV": {"r²SCAN+rVV10": 7.77, "HSE06-D3(BJ)": 8.29}}], "positions_Å": {"the saddle": "Si85 -2.68 4.61 15.26; O109 -2.77 4.43 16.92; H110 -2.33 5.15 17.64; O127 -5.21 3.01 16.93; O131 -2.74 1.62 16.91; Hf133 -3.52 3.16 18.49; Cl134 -1.55 2.38 19.54; Cl135 -1.69 5.68 19.09; Cl136 -4.71 1.26 19.36; Cl137 -4.85 4.59 19.76", "the surface after the step": "Si85 -2.67 4.60 15.30; O109 -2.73 4.41 16.91; O127 -5.23 3.03 16.91; O131 -2.72 1.62 16.91; Hf133 -3.48 3.31 18.36; Cl134 -1.42 3.03 19.50; Cl136 -4.56 1.36 19.37; Cl137 -4.53 4.88 19.71"}, "notes_on_the_results": {"doubts": ["Its top has no imaginary vibration among the atoms that were moved, so it's very flat, or needs more of the face to move.", "Its path starts from a form in which the molecule has made an adduct. The one way there that DFT traced has a saddle above the rest of its path, at about -0.21 eV in r²SCAN+rVV10. The bound molecule lies behind that too, so it counts in the rate from the gas, but not in the barrier from there. Another way might be lower."]}}], "rates": {"about": "Rates are by transition-state theory, from each named method's energies on r²SCAN+rVV10's structures, with a value for each temperature. The spread is the range of the methods' logarithms. rev-vdW-DF2 and optB88-vdW are close kin, so their agreement shows little. Gases are ideal, with their translation, rigid rotation, symmetry number and spin. Calculated vibrations are r²SCAN+rVV10's harmonic ones, of the whole molecule and of the surface's light atoms that it engages. A small imaginary one counts as real, and any under 50 cm⁻¹ is raised to that. Estimated vibrations come from a rule of ours, which turns a gas's rigid motions into soft vibrations and is fitted to calculated ones, so their prefactors are only typical ones. On 919 calculated states, most of them outside that fit, it misses the free energy's thermal part by 12% on average (about 13-fold in a rate at 280 °C), and by far more with bulky ligands, so it's shifted to match a like calculated state where there is one. Every site is taken to cover 0.2 nm², to match the calculated one, to ignore its neighbours and to trap each molecule that strikes it while it's empty. Desorption follows from that by detailed balance. Where an earlier saddle lies between the gas and the bound molecule, desorption has to cross that too. “At once” marks a constant over kT/h, about 10¹³ s⁻¹, where this theory fails and no spread is given. A reaction's rate is how fast an unreacted site is converted for good, if that were its only reaction. A product can fall back until its by-product leaves, or until a further step uses it up, which is assumed to take a second. Only the time that a site spends unreacted is counted, so a rate can exceed that step's. The rate includes the wait for a molecule, so it can't exceed the collisions, and methods that all reach that limit may still differ on the barrier. Tunnelling, other conformers and a weakly bound molecule's free gliding are left out, so the spread isn't the whole error. These are single steps on an ideal face, and not rates of growth.", "celsius": [150, 250, 350, 450], "gas_pressure_Pa": 10, "log10_collisions_with_a_site_per_second": [4.2, 4.1, 4.1, 4.0], "the_whole_molecule": {"vibrations": "calculated", "entropy_of_adsorption_J_per_mol_K_at_250_C_and_1_bar": -195, "desorption": {"log10_prefactor_per_second_at_250_C": 13.5, "arrhenius_activation_energy_eV_at_250_C": {"r²SCAN+rVV10": 0.97, "rev-vdW-DF2": 0.85, "optB88-vdW": 0.87, "HSE06-D3(BJ)": 1.0, "ωB97M-V": 1.04}, "log10_rate_constant_per_second": {"r²SCAN+rVV10": [1.9, 4.1, 5.6, 6.7], "rev-vdW-DF2": [3.3, 5.3, 6.6, 7.6], "optB88-vdW": [3.2, 5.2, 6.5, 7.5], "HSE06-D3(BJ)": [1.6, 3.8, 5.4, 6.5], "ωB97M-V": [1.1, 3.5, 5.1, 6.2], "spread": [2.2, 1.8, 1.5, 1.4]}}, "log10_share_of_sites_taken_if_it_did_not_react": {"r²SCAN+rVV10": [-1.1, -3.6, -5.3, -6.5], "rev-vdW-DF2": [-4.5, -6.4, -7.6, -8.5], "optB88-vdW": [-1.8, -4.2, -5.8, -6.9], "HSE06-D3(BJ)": [-0.1, -2.2, -4.1, -5.5], "ωB97M-V": [-0.1, -2.2, -4.1, -5.5], "spread": [4.4, 4.2, 3.5, 3.0]}}, "reactions": [{"equation": "O–H* + HfCl₄ → O–HfCl₃* + HCl", "vibrations": "calculated and estimated", "over_its_transition_state_from_the_bound_molecule": {"log10_prefactor_per_second_at_250_C": 13.9, "arrhenius_activation_energy_eV_at_250_C": {"r²SCAN+rVV10": 0.35, "rev-vdW-DF2": 0.31, "optB88-vdW": 0.32, "HSE06-D3(BJ)": 0.4, "ωB97M-V": 0.48}, "log10_rate_constant_per_second": {"r²SCAN+rVV10": [9.7, 10.5, 11.1, 11.5], "rev-vdW-DF2": [10.2, 10.9, 11.4, 11.8], "optB88-vdW": [10.1, 10.8, 11.3, 11.7], "HSE06-D3(BJ)": [9.2, 10.1, 10.7, 11.2], "ωB97M-V": [8.2, 9.3, 10.1, 10.6], "spread": [2.0, 1.6, 1.3, 1.2]}}, "log10_reverse_rate_constant_per_second": {"r²SCAN+rVV10": [4.0, 5.6, 6.6, 7.4], "rev-vdW-DF2": [3.8, 5.4, 6.5, 7.3], "optB88-vdW": [3.5, 5.1, 6.3, 7.1], "HSE06-D3(BJ)": [3.4, 5.1, 6.2, 7.1], "ωB97M-V": [2.5, 4.3, 5.6, 6.5], "spread": [1.5, 1.3, 1.0, 0.9]}, "desorption_of_its_by_product": {"log10_prefactor_per_second_at_250_C": 14.6, "arrhenius_activation_energy_eV_at_250_C": {"r²SCAN+rVV10": 0.31, "rev-vdW-DF2": 0.27, "optB88-vdW": 0.34, "HSE06-D3(BJ)": 0.31, "ωB97M-V": 0.29}, "log10_rate_constant_per_second": {"r²SCAN+rVV10": [10.9, 11.7, 12.1, 12.4], "rev-vdW-DF2": [11.3, 12.0, 12.4, 12.7], "optB88-vdW": [10.6, 11.4, 11.9, 12.2], "HSE06-D3(BJ)": [10.9, 11.6, 12.1, 12.4], "ωB97M-V": [11.1, 11.8, 12.2, 12.5], "spread": [0.7, 0.6, 0.5, 0.5]}}, "log10_chance_that_a_colliding_molecule_reacts_before_it_leaves": {"r²SCAN+rVV10": [-3.3, -3.5, -3.7, -3.8], "rev-vdW-DF2": [-5.3, -5.2, -5.1, -5.0], "optB88-vdW": [-2.8, -3.2, -3.4, -3.5], "HSE06-D3(BJ)": [-2.0, -2.5, -2.8, -3.0], "ωB97M-V": [-2.4, -2.8, -3.1, -3.3], "spread": [3.3, 2.7, 2.3, 2.0]}, "log10_rate_per_site_per_second": {"r²SCAN+rVV10": [0.9, 0.6, 0.4, 0.3], "rev-vdW-DF2": [-1.2, -1.1, -1.0, -0.9], "optB88-vdW": [1.4, 1.0, 0.7, 0.5], "HSE06-D3(BJ)": [2.2, 1.6, 1.3, 1.0], "ωB97M-V": [1.8, 1.3, 1.0, 0.8], "spread": [3.4, 2.7, 2.3, 1.9]}}]}, "run_times": ["placing of the adsorbate's starts, by geometry alone: 2 s on 4 vCPUs (AMD EPYC).", "relaxations with a learned potential, and not DFT, 2 runs (137 atoms): 2 to 10 s each on one shared H100.", "anneals by molecular dynamics, and relaxations with a learned potential, and not DFT, 2 runs (135 to 137 atoms): 27 to 76 s each on one shared H100.", "search for poses with the learned potential PET-MAD-S 1.6.0 and D3 (137 atoms): 1,354 s on 16 vCPUs (AMD EPYC).", "r²SCAN+rVV10 relaxation, with the learned potential PET-MAD choosing the steps, 12 runs (132 to 137 atoms): 34 to 154 s each on 16 vCPUs (AMD EPYC, Intel Xeon).", "r²SCAN+rVV10 single point, with a search for lower electronic states, 11 runs (132 to 137 atoms): 48 to 224 s each on 16 vCPUs (AMD EPYC, Intel Xeon).", "r²SCAN+rVV10 relaxation of a molecule in the DFT code, with the learned potential PET-MAD choosing the steps, 2 runs (2 to 5 atoms): 19 to 59 s each on 8 vCPUs (AMD EPYC, Intel Xeon).", "r²SCAN+rVV10 single point of a molecule in the DFT code, with a search for lower electronic states, 2 runs (2 to 5 atoms): 35 to 72 s each on 8 vCPUs (AMD EPYC, Intel Xeon).", "search for the step's paths with the learned potential PET-MAD and D3(BJ) (137 atoms): 6,923 s on 16 vCPUs (AMD EPYC).", "first guesses at the step's saddles with the learned potential PET-MAD and D3(BJ) (137 atoms): 532 s on 16 vCPUs (AMD EPYC).", "searches for saddles and their ends with a learned potential, and not DFT, 3 runs (137 atoms): 31 to 368 s each on one shared H100.", "turning groups about their bonds, with no energies: 3 s on 4 vCPUs (AMD EPYC).", "checks of the proposed structures with the learned potential PET-MAD and D3(BJ) (137 atoms): 2,225 s on 8 vCPUs (AMD EPYC).", "r²SCAN+rVV10 search for saddles and their ends in the DFT code, with the learned potential PET-MAD choosing the steps (137 atoms): 600 s on 32 vCPUs (AMD EPYC).", "rev-vdW-DF2 single point of a molecule in the DFT code, with a search for lower electronic states, 2 runs (2 to 5 atoms): 25 to 77 s each on 8 vCPUs (AMD EPYC, Intel Xeon).", "optB88-vdW single point of a molecule in the DFT code, with a search for lower electronic states, 2 runs (2 to 5 atoms): 25 to 76 s each on 8 vCPUs (AMD EPYC, Intel Xeon).", "HSE06-D3(BJ) single point of a molecule in the DFT code, with a search for lower electronic states, 2 runs (2 to 5 atoms): 31 to 78 s each on 8 vCPUs (AMD EPYC, Intel Xeon).", "ωB97M-V single point of a molecule in the DFT code, with a search for lower electronic states, 2 runs (2 to 5 atoms): 54 to 174 s each on 8 vCPUs (AMD EPYC, Intel Xeon).", "rev-vdW-DF2 single point, with a search for lower electronic states, 3 runs (132 to 137 atoms): 39 to 80 s each on 16 vCPUs (AMD EPYC, Intel Xeon).", "optB88-vdW single point, with a search for lower electronic states, 3 runs (132 to 137 atoms): 36 to 50 s each on 16 vCPUs (AMD EPYC, Intel Xeon).", "HSE06-D3(BJ) single point, with a search for lower electronic states, 3 runs (132 to 137 atoms): 183 to 414 s each on 16 vCPUs (Intel Xeon).", "ωB97M-V single point, with a search for lower electronic states, 3 runs (132 to 137 atoms): 362 to 697 s each on 16 vCPUs (AMD EPYC, Intel Xeon).", "rev-vdW-DF2 single points on 4 structures in the DFT code, with a search for lower electronic states (137 atoms): 170 s on 16 vCPUs (AMD EPYC).", "optB88-vdW single points on 4 structures in the DFT code, with a search for lower electronic states (137 atoms): 161 s on 16 vCPUs (AMD EPYC).", "HSE06-D3(BJ) single points on 4 structures in the DFT code, with a search for lower electronic states (137 atoms): 1,004 s on 16 vCPUs (Intel Xeon).", "ωB97M-V single points on 4 structures in the DFT code, with a search for lower electronic states (137 atoms): 4,435 s on 16 vCPUs (Intel Xeon).", "r²SCAN+rVV10 force constants by finite differences in the DFT code, 9 runs (132 to 137 atoms): 94 to 1,535 s each on 16 vCPUs (AMD EPYC, Intel Xeon).", "r²SCAN+rVV10 force constants by finite differences in the DFT code, 2 runs (2 to 5 atoms): 28 to 127 s each on 8 vCPUs (AMD EPYC).", "r²SCAN+rVV10 search for saddles and their ends in the DFT code, with the learned potential PET-MAD choosing the steps (137 atoms): 1,140 s on 16 vCPUs (Intel Xeon)."]}